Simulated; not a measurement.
{"formula": "Sr2NiSb2", "space_group": "C2/m", "property": "Bader charges", "method": {"name": "r²SCAN+rVV10, with Bader's analysis of the density", "program": "our DFT code", "known_error": "In our tests on over 100 crystals, our DFT code's and VASP's mean charges of an element differed by 0.01 e in the median, and by about 0.3 e at most, in perchlorates, where our DFT code's match a calculation with all the electrons."}, "notes": ["Sites are numbered by element in the order of the structure's list, and are given only where an element's atoms differ by 0.05 e or more.", "A Bader charge is not an oxidation state: in a salt it's usually smaller, and in an alloy it also counts how the atoms share the space.", "Our own script averages the atoms' charges, and gives any maximum of the density on a bond between two like atoms of a non-metal or metalloid to those atoms.", "Electrons between the atoms, as in an electride, count as an atom's unless the density has a maximum there.", "The values leave out spin–orbit coupling."], "structure": {"cell": {"a": 12.069, "b": 4.307, "c": 11.783, "beta": 109.97}, "sites": [["Sr", "4i", 0.0839, 0, 0.3975], ["Sr", "4i", 0.3115, 0, 0.8645], ["Ni", "4i", 0.425, 0, 0.1866], ["Sb", "4i", 0.0488, 0, 0.9017], ["Sb", "4i", 0.3448, 0, 0.3531]], "relaxed_in": "r²SCAN+rVV10", "starting_structure": "a calculated one from the Alexandria database"}, "values": {"mean_charges_e": {"Sr": 1.39, "Ni": -0.51, "Sb": -1.13}, "charges_of_unlike_sites_e": {"Sb1": -0.82, "Sb2": -1.45}, "mean_basin_volumes_Å3": {"Sr": 20.8, "Ni": 21.1, "Sb": 40.6}}, "ground_state": {"method": "r²SCAN+rVV10", "program": "our DFT code", "energy_above_hull_meV_per_atom": 76, "magnetic_order": "none"}, "run_times": {"this_property": ["Our DFT code, r²SCAN+rVV10 single point with Bader charges (10 atoms, 288 k-points): 23 s on 16 vCPUs (AMD EPYC)."]}}